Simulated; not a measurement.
{"formula": "Cs2PO3F", "space_group": "Pnma", "property": "band gap under pressure", "method": {"name": "r²SCAN, from cells of slightly less and more volume with the shape and atoms relaxed, at 0 K", "program": "dft", "known_error": "In our tests of r²SCAN on nine mostly stiff crystals without moments, the gap's dE/d ln V was on average 1.0 eV from the measured one and its dE/dP 7 meV per GPa, though a soft crystal's error per GPa can be many times that."}, "notes": ["The remaining notes are on the crystal's structure and ground state.", "The gap in r²SCAN is typically 20 to 30% too narrow, by our tests."], "structure": {"cell": {"a": 8.353, "b": 6.374, "c": 11.019}, "sites": [["Cs", "4c", 0.0023, 0.25, 0.213], ["Cs", "4c", 0.3281, 0.25, 0.9167], ["P", "4c", 0.2523, 0.25, 0.5835], ["O", "4c", 0.2021, 0.25, 0.4516], ["O", "8d", 0.2156, 0.0499, 0.6514], ["F", "4c", 0.4498, 0.25, 0.5767]], "relaxed_in": "r²SCAN", "starting_structure": "a measured one from the Crystallography Open Database"}, "values": {"gap_slope_with_pressure_meV_per_GPa": 189, "gap_slope_with_log_volume_eV": -4.96, "least_direct_gap_slope_with_log_volume_eV": -4.96, "hydrostatic_bulk_modulus_GPa": 26.3}, "ground_state": {"method": "r²SCAN", "program": "dft", "energy_above_hull_meV_per_atom": 0, "band_gap_eV": 5.28, "magnetic_order": "none"}, "notes_on_the_results": {"notes": ["With 2% less and more volume (steps of 0.02 in ln V), and the shape and atoms relaxed, the pressure changes by +0.56 and −0.49 GPa, which is a bulk modulus of 26.3 GPa. Each 1% of volume changes a by 0.36%, b by 0.32% and c by 0.32%.", "The r²SCAN gap changes by +100 meV when squeezed and by −99 meV when stretched, so dE/d ln V is −4.96 eV and dE/dP is 188.7 meV per GPa.", "The gap stays direct, so the least direct gap has nearly the same slope."]}, "run_times": {"this_property": ["r²SCAN relaxation in a fixed cell, 6 runs (28 atoms, 72 k-points): from 18 s (2 steps) to 34 s (5 steps) on 16 vCPUs (AMD EPYC), summing to 2.6 min.", "r²SCAN single point with band energies, 3 runs (28 atoms, bands at 33 k-points): from 14 s to 17 s (both of those: 18 k-points) on 16 vCPUs (AMD EPYC), summing to 46 s.", "Together these used 54 vCPU-minutes."]}}